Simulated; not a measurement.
{"formula": "La3GeP", "space_group": "Pmmn", "property": "magnetic moments under pressure", "method": {"name": "r²SCAN+rVV10, from cells of slightly less and more volume with the shape and atoms relaxed, at 0 K", "program": "dft", "known_error": "In our tests of r²SCAN on three strongly magnetic metals, the net moment's fall with pressure was within 12% of the measured one in two of them, but three times too small in YFe₂, and in 29 crystals whose d ln m/d ln V was 1 or more, another meta-GGA found no magnetic order in half, and typically differed by a factor of two in the rest."}, "notes": ["The remaining notes are on the crystal's structure and ground state.", "r²SCAN+rVV10 can give a metal moments that are too large, or that the real one lacks, and can choose the wrong order."], "caution": "The crystal's structure or ground state is in some doubt; see the notes after the results.", "values": {"log_moment_slope_with_log_volume": 1.89, "hydrostatic_bulk_modulus_GPa": 59.7}, "structure": {"origin_choice": 2, "cell": {"a": 4.379, "b": 6.982, "c": 9.628}, "sites": [["La", "2a", 0.25, 0.25, 0.0688], ["La", "4e", 0.25, 0.0229, 0.6639], ["Ge", "2b", 0.25, 0.75, 0.1491], ["P", "2a", 0.25, 0.25, 0.3923]], "relaxed_in": "r²SCAN+rVV10", "starting_structure": "a calculated one from the Alexandria database"}, "ground_state": {"method": "r²SCAN+rVV10", "program": "dft", "energy_above_hull_meV_per_atom": 65, "magnetic_order": "ferromagnetic", "kind_of_order_is_decided_in_this_method": false}, "notes_on_the_results": {"notes": ["With 2% less and more volume (steps of 0.02 in ln V), and the shape and atoms relaxed, in the same magnetic order, the pressure changes by +1.25 and −1.14 GPa, which is a bulk modulus of 59.7 GPa. Each 1% of volume changes a by 0.27%, b by 0.39% and c by 0.35%.", "The integral of the spin density's size, which is 0.17 μB per atom, changes by −3.73% when squeezed and by +3.83% when stretched, so d ln m/d ln V is 1.89. The net moment changes by −0.020 and +0.020 μB per formula unit.", "The remaining notes are on the crystal's structure and ground state.", "The magnetic order is undecided, since a rougher run with opposed spins, which are slight within the atomic spheres, ended near or below parallel spins and wasn't followed up."]}, "run_times": {"this_property": ["r²SCAN+rVV10 relaxation in a fixed cell, 6 runs (10 atoms, 320 k-points, spin-polarised): from 33 s to 2.2 min (both of those: 4 steps) on 16 vCPUs, summing to 8.8 min."]}}